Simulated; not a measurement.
{"formula": "CrRh2Pt", "space_group": "P4/mmm", "property": "magnetic moments under pressure", "method": {"name": "r²SCAN, from cells of slightly less and more volume with the shape and atoms relaxed, at 0 K", "program": "dft", "known_error": "In our tests of r²SCAN on three strongly magnetic metals, the net moment's fall with pressure was within 12% of the measured one in two of them, but three times too small in YFe₂, and in 29 crystals whose d ln m/d ln V was 1 or more, another meta-GGA found no magnetic order in half, and typically differed by a factor of two in the rest."}, "notes": ["The values leave out spin–orbit coupling.", "The remaining notes are on the crystal's structure and ground state.", "r²SCAN puts the magnetic metals Cr, Fe and Co too low in energy beside many of their compounds, so one that has been made can seem unstable, most of all where that element is among its competing phases.", "r²SCAN can give a metal moments that are too large, or that the real one lacks, and can choose the wrong order."], "structure": {"cell": {"a": 3.829, "c": 3.818}, "sites": [["Cr", "1a", 0, 0, 0], ["Rh", "2e", 0, 0.5, 0.5], ["Pt", "1c", 0.5, 0.5, 0]], "relaxed_in": "r²SCAN", "starting_structure": "a calculated one from the Alexandria database"}, "values": {"log_moment_slope_with_log_volume": 1.15, "hydrostatic_bulk_modulus_GPa": 231}, "ground_state": {"method": "r²SCAN", "program": "dft", "energy_above_hull_meV_per_atom": 1, "magnetic_order": "antiferromagnetic"}, "notes_on_the_results": {"notes": ["With 2% less and more volume (steps of 0.02 in ln V), and the shape and atoms relaxed, in the same magnetic order, the pressure changes by +4.87 and −4.39 GPa, which is a bulk modulus of 231 GPa. Each 1% of volume changes a by 0.34% and c by 0.33%.", "The integral of the spin density's size, which is 0.89 μB per atom, changes by −2.35% when squeezed and by +2.26% when stretched, so d ln m/d ln V is 1.15."]}, "run_times": {"this_property": ["r²SCAN relaxation in a fixed cell, 5 runs (8 atoms, 9×9×9 k-mesh, spin-polarised, 1 step): 8 to 12 s each on 16 vCPUs (AMD EPYC), summing to 54 s."]}}